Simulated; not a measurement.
{"formula": "SrCa2SbN", "space_group": "P4/mmm", "property": "band gap", "method": {"name": "HSE06, without phonons or spin–orbit coupling, but for the values that name the coupling", "program": "dft"}, "notes": ["The change that spin–orbit coupling makes to the gap is from HSE06 made self-consistent with it.", "In our tests on 16 gaps under 4 eV, HSE06 with the coupling was 0.2 eV narrower than measured on average, and it can be 1 eV narrower in an ionic crystal."], "values": {"band_gap_eV": 0.95, "gap_type": "direct", "valence_top_at": "Γ", "conduction_bottom_at": "Γ", "least_direct_gap_eV": 0.95, "band_gap_with_spin_orbit_eV": 0.86, "least_direct_gap_with_spin_orbit_eV": 0.86}, "structure": {"cell": {"a": 4.885, "c": 5.142}, "sites": [["Sr", "1a", 0, 0, 0], ["Ca", "2e", 0, 0.5, 0.5], ["Sb", "1c", 0.5, 0.5, 0], ["N", "1b", 0, 0, 0.5]], "relaxed_in": "r²SCAN", "starting_structure": "a calculated one from the Alexandria database"}, "ground_state": {"method": "r²SCAN", "program": "dft", "energy_above_hull_meV_per_atom": 21, "band_gap_eV": 0.56, "band_gap_with_spin_orbit_eV": 0.52, "magnetic_order": "none"}, "notes_on_the_results": {"on_the_method": {"known_error": "In our tests on 27 semiconductors to which it gave under 1 eV, HSE06 missed the measured gap by 0.2 eV on average."}}, "run_times": {"this_property": ["HSE06 single point, 2 runs (5 atoms): 7 s (32 k-points) and 11 s (128 k-points) on 16 vCPUs (AMD EPYC).", "HSE06+SOC single point (5 atoms, 32 k-points): 23 s on 16 vCPUs (AMD EPYC).", "Together these used 11 vCPU-minutes."]}}